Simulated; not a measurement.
{"formula": "Li4GeIrO6", "space_group": "C2", "property": "altermagnetism and spin splitting", "method": {"name": "r²SCAN", "program": "dft", "known_error": "Its classing of a given order agreed with a second analysis for all 137 antiferromagnets in our tests, so it is as sure as the calculated order and structure."}, "notes": ["The values leave out spin–orbit coupling.", "The remaining notes are on the crystal's structure and ground state.", "The ground state's two gaps alone don't show whether spin–orbit coupling has inverted the bands.", "The magnetic orders were compared without spin–orbit coupling, which is strong on Ir, and can change which is lowest.", "r²SCAN can choose the wrong magnetic order, or give one to a crystal that really has none."], "caution": "The crystal's structure or ground state is in some doubt; see the notes after the results.", "structure": {"cell": {"a": 5.124, "b": 8.726, "c": 5.053, "beta": 110.35}, "sites": [["Li", "2a", 0, 0, 0], ["Li", "2a", 0, 0.3208, 0], ["Li", "2a", 0, 0.6697, 0], ["Li", "2b", 0, 0.168, 0.5], ["Ge", "2b", 0, 0.4962, 0.5], ["Ir", "2b", 0, 0.8342, 0.5], ["O", "4c", 0.2241, 0.657, 0.7272], ["O", "4c", 0.2348, 0.4892, 0.2756], ["O", "4c", 0.2397, 0.3451, 0.7297]], "relaxed_in": "r²SCAN", "starting_structure": "a calculated one from the Open Quantum Materials Database"}, "values": {"is_altermagnet": false, "largest_spin_moment_within_a_sphere_μB": 0.46}, "ground_state": {"method": "r²SCAN", "program": "dft", "energy_above_hull_meV_per_atom": 17, "magnetic_order": "antiferromagnetic"}, "notes_on_the_results": {"notes": ["In the calculated order, spins are opposed in 1/3 of the Ir–Ir pairs at 5.06 Å and in none at 5.12 Å. The real crystal's pattern can be another.", "It isn't an altermagnet, since a translation takes one spin's atoms to the other's, which makes the two spins' bands the same at every k-point. None of the orders that were searched is one.", "The remaining notes are on the crystal's structure and ground state.", "Without a U, the gap in r²SCAN of a compound with moments on an open d shell can be several times too narrow."]}}